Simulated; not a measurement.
{"formula": "Ni2ZrSn", "space_group": "Fm-3m", "property": "the elastic constants, and the bulk, shear and Young's moduli, in a hybrid", "method": {"name": "small strains in a hybrid, starting from the crystal as relaxed in B3LYP", "program": "dft", "run_in": "B3LYP", "as_run": ["The DFT code strained the relaxed crystal in B3LYP. Its stresses are corrected for a coarse k-mesh by runs of r²SCAN. r²SCAN has next to no gap there, so that correction is rough. With unscreened exchange a metal's shear constants may be further off."], "in_general": "The crystal is strained slightly along each independent direction, in the hybrid that relaxed it and its own magnetic order. Each cell's atoms are relaxed on a coarse k-mesh, and r²SCAN's change of stress on a fine one corrects for that, except in a magnetic or correlated insulator, or where a strain nearly closes r²SCAN's gap. The moduli are Hill's means at 0 K. The DFT code relaxes the crystal and each strained cell's atoms, and gives the stresses. Our own scripts combine them and fit the constants.", "caveats": ["Those differ slightly, which adds to the error of any difference between the runs, and can by itself fail a check."]}, "caution": "Some of these results are doubtful; see the notes after them.", "structure": {"cell": {"a": 6.337}, "sites": [["Ni", "8c", 0.25, 0.25, 0.25], ["Zr", "4a", 0, 0, 0], ["Sn", "4b", 0.5, 0.5, 0.5]], "relaxed_in": "B3LYP", "starting_structure": "a measured one from the Crystallography Open Database"}, "values": {"bulk_modulus_in_GPa": 145, "shear_modulus_in_GPa": 47, "Young's_modulus_in_GPa": 128}, "notes_on_the_results": {"notes": ["The DFT code strained the relaxed crystal in B3LYP. Its stresses are corrected for a coarse k-mesh by runs of r²SCAN. r²SCAN has next to no gap there, so that correction is rough. With unscreened exchange a metal's shear constants may be further off.", "Elastic constants in GPa (atoms relaxed under strains of about 2%): C₁₁ = 183, C₁₂ = 127, C₄₄ = 67.5.", "A polycrystal, by Hill's mean: bulk modulus 145 GPa, shear modulus 47.5 GPa, Young's modulus 128 GPa, Poisson's ratio 0.35.", "With 512 k-points on the coarse mesh in place of 343, the bulk and shear moduli are 145 and 49.0 GPa, and single strains' stiffnesses move by up to 7%.", "Held at the hybrid's lattice and not its own, and with its atoms relaxed, r²SCAN gives a bulk modulus of 138 GPa and a shear modulus of 47.0 GPa."], "on_the_method": {"caveats": ["With 512 k-points on the coarse mesh in place of 343, the bulk and shear moduli are 145 and 49.0 GPa, and single strains' stiffnesses move by up to 7%."]}}, "run_times": {"this_calculation": ["r²SCAN relaxation in a fixed cell for the elastic constants, 3 runs (4 atoms, 17×17×17 k-mesh): from 11 s (1 step) to 55 s (3 steps) on 16 vCPUs, summing to 94 s.", "B3LYP relaxation in a fixed cell for the elastic constants, 2 runs (4 atoms, 7×7×7 k-mesh, 3 steps): 73 s to 3.6 min each on 16 vCPUs (AMD EPYC).", "r²SCAN single point for the elastic constants, 4 runs (4 atoms): from 4 s (7×7×7 k-mesh) to 4 s (8×8×8 k-mesh) on 4 vCPUs (AMD EPYC), summing to 16 s.", "r²SCAN single point for the elastic constants (4 atoms, 17×17×17 k-mesh): 11 s on 16 vCPUs (AMD EPYC).", "r²SCAN single point for the elastic constants (4 atoms, 17×17×17 k-mesh): 25 s on 4 vCPUs (AMD EPYC).", "B3LYP single point for the elastic constants, 2 runs (4 atoms, 8×8×8 k-mesh): 63 s each on 16 vCPUs.", "Together these used 2.4 vCPU-hours."]}}